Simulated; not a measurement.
{"formula": "Ag6OsF12", "space_group": "R-3", "property": "Bader charges", "method": {"name": "r²SCAN, with Bader's analysis of the density", "program": "our DFT code", "known_error": "In our tests on over 100 crystals, our DFT code's and VASP's mean charges of an element differed by 0.01 e in the median, and by about 0.3 e at most, in perchlorates, where our DFT code's match a calculation with all the electrons."}, "notes": ["Sites are numbered by element in the order of the structure's list, and are given only where an element's atoms differ by 0.05 e or more.", "A Bader charge is not an oxidation state: in a salt it's usually smaller, and in an alloy it also counts how the atoms share the space.", "Our own script averages the atoms' charges, and gives any maximum of the density on a bond between two like atoms of a non-metal or metalloid to those atoms.", "The values leave out spin–orbit coupling.", "The remaining notes are on the crystal's structure and ground state.", "The ground state's band edges weren't searched for again with spin–orbit coupling, so its gap with that may be too wide. The ground state's two gaps alone don't show whether spin–orbit coupling has inverted the bands.", "The magnetic orders were compared without spin–orbit coupling, which is strong on Os, and can change which is lowest.", "r²SCAN can choose the wrong magnetic order, or give one to a crystal that really has none."], "caution": "The crystal's structure or ground state is in some doubt; see the notes after the results.", "structure": {"cell": {"a": 10.183, "c": 9.89}, "sites": [["Ag", "18f", 0.0307, 0.243, 0.6412], ["Os", "3a", 0, 0, 0], ["F", "18f", 0.014, 0.2274, 0.3936], ["F", "18f", 0.0572, 0.175, 0.8922]], "relaxed_in": "r²SCAN", "starting_structure": "a calculated one from the Alexandria database"}, "values": {"mean_charges_e": {"Ag": 0.9, "Os": 2.66, "F": -0.67}, "charges_of_unlike_sites_e": {"F1": -0.71, "F2": -0.63}, "mean_basin_volumes_Å3": {"Ag": 19.5, "Os": 10.8, "F": 14.0}}, "ground_state": {"method": "r²SCAN", "program": "our DFT code", "energy_above_hull_meV_per_atom": 28, "magnetic_order": "antiferromagnetic"}, "notes_on_the_results": {"notes": ["The remaining notes are on the crystal's structure and ground state.", "Without a U, the gap in r²SCAN of a compound with moments on an open d shell can be several times too narrow."]}, "run_times": {"this_property": ["Our DFT code, r²SCAN single point with Bader charges (38 atoms, 162 k-points, spin-polarised): 2.4 min on 16 vCPUs (Intel Xeon)."]}}